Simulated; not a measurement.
{"material": "amorphous Al₀.₉Si₀.₁O₁.₅₅ on GaN", "family": "amorphous insulators on GaN and silicon carbide", "design": {"channel": "GaN", "host": "Al", "guest": "Si", "share": 0.1, "nitrogen": 0}, "what": "one cell of amorphous Al₀.₉Si₀.₁O₁.₅₅", "formula": "Al44O76Si5", "method": "Quenched from the melt with the learned potential PET-MAD, which also gave the vibrations, and relaxed with its cell in r²SCAN (our DFT code). The gap with vibrations is from one snapshot, so its difference from the gap at rest is noisy. A gap is at Γ. It passes over one filled level for every 20 anions, and up to as many empty ones that are spread over fewer than ten atoms. Our DFT code is version 0.2.0, and VASP is version 6.6.1, in our patched build r10. PET-MAD gives forces in two ways, as the gradient of its energy and by a quicker direct prediction, which needn't agree with it. This cell was quenched with the gradient, and the glasses in the method's own check against measurements with the direct forces. The optical permittivity is from r²SCAN in VASP.", "check_against_measurements": {"summary": "Barriers for holes were compared with 18 photoemission values from three groups, mostly of simple oxides on GaN. A change of insulator within one group's values was 0.63 eV off, against 1.03 eV for predicting no change, but among the metal oxides alone it was hardly better than predicting no change. Barriers for electrons failed the same check (1.6 eV off, no better than no change), and oxynitrides, the interface's own dipole and the other properties are unchecked.", "properties": {"barrier for holes": {"bar": "missed, with an error in a change of 0.63 eV, where 0.5 was allowed and predicting no change gives 1.03", "least_change_taken_as_resolved": "0.65 eV"}}, "failed": {"barrier for electrons": "an error in a change of 1.63 eV, against a bar of 0.50 and 1.60 for predicting no change"}}, "known_limit": "Against 12 measured cases on GaN and SiC, ten of this method's conduction edges were within about 0.8 eV, as often high as low. MgO's was about 3 eV too low, and that of an oxide of Al and Ti 1.5 eV too high. So a change in the barrier for electrons between insulators was no better than predicting none.", "caveats": ["By our own rule, a cell is partly crystallised if its cations' strongest Bragg peak is over half a perfect crystal's. Glassy ones have 0.15 to 0.4 of it, and some lie between.", "The hybrid's gaps of these glasses can miss those of real films by about 2 eV either way. Silica's is 9.9 eV against a measured 8.9 (Afanas'ev and Stesmans, 2000), and MgO's barriers on GaN are 2.3 eV for holes and 0.1 for electrons, against a measured 1.2 and 2.8 (Supardan and colleagues, 2019)."], "quench_ps": 13.8, "partly_crystallised": false, "density_g_cm3": 2.984, "optical_permittivity_zz": 2.671, "gap_ev": {"r2scan": 4.407, "hse06": 5.495, "dielectric_dependent_pbe0": 7.495, "dielectric_dependent_pbe0_with_vibrations": 7.166}, "cations": {"Al": {"anions_around": 4.477, "median_bond_angstrom": 1.81}, "Si": {"anions_around": 4.0, "median_bond_angstrom": 1.615}}, "largest_force_left_ev_angstrom": 0.026, "structure_from_learned_potential": {"lattice_angstrom": [[11.224, 0.0, 0.0], [0.0, 11.224, 0.0], [0.0, 0.0, 11.224]], "sites_fractional": [["O", 0.8708, 0.431, 0.4735], ["O", 0.632, 0.8608, 0.8706], ["Si", 0.5613, 0.7977, 0.9754], ["O", 0.2274, 0.6313, 0.5609], ["Al", 0.6161, 0.9978, 0.8018], ["O", 0.4611, 0.4882, 0.999], ["O", 0.7856, 0.9698, 0.1068], ["Al", 0.62, 0.5131, 0.956], ["Al", 0.9347, 0.4618, 0.6049], ["O", 0.3452, 0.4662, 0.1998], ["O", 0.064, 0.1926, 0.5206], ["O", 0.2018, 0.6209, 0.3075], ["Al", 0.1864, 0.5146, 0.1896], ["Al", 0.0809, 0.6857, 0.5523], ["O", 0.2969, 0.2933, 0.0215], ["Al", 0.3301, 0.4111, 0.9201], ["O", 0.3743, 0.4885, 0.4787], ["Si", 0.6517, 0.5876, 0.3116], ["O", 0.5585, 0.1485, 0.3102], ["Al", 0.9932, 0.1396, 0.3924], ["O", 0.4516, 0.6813, 0.6367], ["O", 0.6006, 0.6621, 0.9695], ["O", 0.4081, 0.8102, 0.9415], ["Al", 0.1111, 0.9768, 0.2201], ["O", 0.7402, 0.123, 0.4916], ["O", 0.0476, 0.6107, 0.1567], ["Al", 0.0372, 0.2708, 0.1998], ["O", 0.5343, 0.2988, 0.5127], ["O", 0.8098, 0.7444, 0.132], ["O", 0.3088, 0.8781, 0.5687], ["O", 0.1645, 0.9944, 0.0676], ["Al", 0.0816, 0.6234, 0.9922], ["Al", 0.8145, 0.727, 0.63], ["O", 0.6595, 0.4146, 0.8447], ["O", 0.8144, 0.8421, 0.527], ["O", 0.9188, 0.3955, 0.1593], ["Al", 0.7201, 0.0746, 0.0069], ["Al", 0.8538, 0.5861, 0.1216], ["O", 0.0711, 0.8375, 0.6043], ["O", 0.0801, 0.6036, 0.8213], ["Al", 0.0895, 0.738, 0.2719], ["O", 0.779, 0.0398, 0.8653], ["Al", 0.9163, 0.6217, 0.8106], ["O", 0.1644, 0.7619, 0.9996], ["O", 0.1242, 0.3782, 0.8736], ["O", 0.9664, 0.8991, 0.9378], ["Al", 0.4008, 0.1067, 0.3106], ["O", 0.9164, 0.0204, 0.6717], ["Al", 0.5811, 0.5875, 0.5955], ["O", 0.2293, 0.5521, 0.0165], ["Al", 0.9632, 0.8723, 0.4856], ["O", 0.5614, 0.8699, 0.5172], ["Al", 0.3093, 0.7061, 0.0162], ["Al", 0.191, 0.9206, 0.6619], ["O", 0.4969, 0.2702, 0.1074], ["O", 0.4991, 0.4707, 0.6699], ["O", 0.741, 0.4825, 0.0509], ["O", 0.6841, 0.0027, 0.6614], ["O", 0.9459, 0.6297, 0.6132], ["O", 0.2846, 0.497, 0.776], ["O", 0.0578, 0.135, 0.8305], ["Al", 0.0248, 0.141, 0.6772], ["Al", 0.7975, 0.3388, 0.7854], ["O", 0.9283, 0.2585, 0.3192], ["O", 0.312, 0.1439, 0.1835], ["O", 0.1891, 0.8697, 0.3081], ["Al", 0.3568, 0.5498, 0.6402], ["Al", 0.3097, 0.6245, 0.4194], ["O", 0.0872, 0.4426, 0.6429], ["O", 0.5666, 0.5166, 0.215], ["O", 0.0133, 0.8555, 0.1822], ["Al", 0.0305, 0.2571, 0.9141], ["Si", 0.4009, 0.3404, 0.4735], ["O", 0.7895, 0.5496, 0.2744], ["Al", 0.2268, 0.1405, 0.0477], ["Al", 0.3622, 0.9494, 0.8661], ["Al", 0.3107, 0.9018, 0.404], ["O", 0.4385, 0.3059, 0.8459], ["O", 0.8709, 0.4775, 0.7526], ["O", 0.4607, 0.9494, 0.745], ["O", 0.5771, 0.8655, 0.0991], ["Si", 0.4494, 0.5425, 0.1384], ["O", 0.4013, 0.6765, 0.1346], ["O", 0.8698, 0.775, 0.7712], ["Al", 0.4527, 0.8407, 0.6238], ["Al", 0.6981, 0.956, 0.4974], ["O", 0.923, 0.6148, 0.9711], ["Al", 0.7795, 0.1332, 0.6502], ["Al", 0.2205, 0.1603, 0.5309], ["O", 0.7002, 0.6399, 0.6685], ["O", 0.2915, 0.0689, 0.426], ["O", 0.4315, 0.9494, 0.3124], ["Al", 0.4537, 0.1997, 0.9681], ["O", 0.0182, 0.7359, 0.4136], ["O", 0.6985, 0.3223, 0.3123], ["O", 0.1777, 0.0711, 0.6515], ["O", 0.3061, 0.2846, 0.5654], ["O", 0.5764, 0.098, 0.9309], ["O", 0.1621, 0.3636, 0.2211], ["O", 0.8939, 0.2489, 0.6827], ["O", 0.8778, 0.302, 0.9203], ["Al", 0.555, 0.3439, 0.7448], ["Al", 0.64, 0.2241, 0.4254], ["Al", 0.8977, 0.8639, 0.0785], ["O", 0.0762, 0.215, 0.0554], ["Al", 0.3257, 0.3059, 0.1893], ["O", 0.6771, 0.2457, 0.7144], ["O", 0.395, 0.7505, 0.3963], ["O", 0.6236, 0.7265, 0.2839], ["O", 0.216, 0.9041, 0.8192], ["O", 0.7314, 0.2126, 0.0909], ["O", 0.9604, 0.9919, 0.3983], ["O", 0.0874, 0.1237, 0.2639], ["Al", 0.1217, 0.9056, 0.9484], ["Al", 0.6172, 0.2442, 0.1992], ["O", 0.6766, 0.9263, 0.3374], ["O", 0.3767, 0.2842, 0.3423], ["Al", 0.8795, 0.9346, 0.8036], ["Al", 0.8433, 0.3942, 0.3264], ["Al", 0.814, 0.3442, 0.0551], ["Al", 0.6992, 0.852, 0.1978], ["Si", 0.1366, 0.4765, 0.7709], ["Al", 0.5332, 0.8375, 0.3612], ["O", 0.615, 0.563, 0.4461], ["O", 0.3425, 0.0832, 0.9439]]}, "structure_after_r2scan": {"lattice_angstrom": [[11.476, 0.273, 0.084], [0.273, 10.904, -0.223], [0.084, -0.223, 11.322]], "sites_fractional": [["O", 0.8414, 0.4221, 0.5038], ["O", 0.6288, 0.8572, 0.8746], ["Si", 0.5606, 0.8057, 0.9827], ["O", 0.2281, 0.6412, 0.5788], ["Al", 0.621, 0.9923, 0.8012], ["O", 0.4709, 0.4878, 0.0053], ["O", 0.7865, 0.9619, 0.1034], ["Al", 0.6219, 0.5148, 0.9656], ["Al", 0.9334, 0.4687, 0.6099], ["O", 0.3416, 0.4722, 0.1995], ["O", 0.0564, 0.1988, 0.5117], ["O", 0.1959, 0.6192, 0.3439], ["Al", 0.19, 0.514, 0.2252], ["Al", 0.0816, 0.6938, 0.5532], ["O", 0.3021, 0.2991, 0.018], ["Al", 0.3407, 0.4186, 0.9202], ["O", 0.3757, 0.4895, 0.4875], ["Si", 0.6431, 0.5822, 0.3124], ["O", 0.5533, 0.1446, 0.3019], ["Al", 0.99, 0.1509, 0.3802], ["O", 0.4458, 0.6858, 0.6373], ["O", 0.6039, 0.6667, 0.9893], ["O", 0.4126, 0.8117, 0.9454], ["Al", 0.1173, 0.9771, 0.2066], ["O", 0.7316, 0.1157, 0.4891], ["O", 0.0907, 0.6171, 0.158], ["Al", 0.0381, 0.2832, 0.187], ["O", 0.5209, 0.2849, 0.5141], ["O", 0.8172, 0.737, 0.1476], ["O", 0.3088, 0.8926, 0.565], ["O", 0.1742, 0.9942, 0.0594], ["Al", 0.1008, 0.6165, 0.9937], ["Al", 0.8176, 0.7284, 0.6356], ["O", 0.6626, 0.4234, 0.845], ["O", 0.8136, 0.8386, 0.5279], ["O", 0.9336, 0.4064, 0.1282], ["Al", 0.7209, 0.068, 0.0048], ["Al", 0.8532, 0.5718, 0.1232], ["O", 0.0722, 0.8484, 0.6175], ["O", 0.0804, 0.5807, 0.8277], ["Al", 0.0953, 0.7478, 0.2816], ["O", 0.7805, 0.0334, 0.8622], ["Al", 0.9239, 0.6254, 0.8292], ["O", 0.1723, 0.7598, 0.9881], ["O", 0.1119, 0.3335, 0.8338], ["O", 0.9733, 0.8923, 0.9448], ["Al", 0.3967, 0.1091, 0.3064], ["O", 0.9103, 0.0143, 0.6467], ["Al", 0.5804, 0.5916, 0.5983], ["O", 0.2547, 0.5514, 0.9841], ["Al", 0.9548, 0.8978, 0.507], ["O", 0.5581, 0.8682, 0.5146], ["Al", 0.3156, 0.7049, 0.0105], ["Al", 0.1927, 0.9293, 0.6638], ["O", 0.493, 0.2692, 0.1119], ["O", 0.503, 0.4756, 0.6753], ["O", 0.7416, 0.4807, 0.0538], ["O", 0.6788, 0.004, 0.66], ["O", 0.9495, 0.6317, 0.6009], ["O", 0.2806, 0.4727, 0.7647], ["O", 0.0188, 0.0857, 0.8241], ["Al", 0.014, 0.1375, 0.6614], ["Al", 0.7982, 0.3446, 0.7831], ["O", 0.9301, 0.2835, 0.3112], ["O", 0.3124, 0.1433, 0.1784], ["O", 0.1953, 0.8738, 0.2993], ["Al", 0.3565, 0.5499, 0.6486], ["Al", 0.3118, 0.632, 0.4399], ["O", 0.0838, 0.4379, 0.6299], ["O", 0.5589, 0.5077, 0.2194], ["O", 0.0188, 0.857, 0.1816], ["Al", 0.021, 0.2305, 0.9009], ["Si", 0.3935, 0.337, 0.4749], ["O", 0.7813, 0.5346, 0.2809], ["Al", 0.2336, 0.1436, 0.0433], ["Al", 0.3668, 0.9452, 0.8632], ["Al", 0.3094, 0.9068, 0.3994], ["O", 0.4496, 0.3074, 0.8485], ["O", 0.8727, 0.4864, 0.7597], ["O", 0.4641, 0.9487, 0.7446], ["O", 0.5782, 0.8808, 0.1043], ["Si", 0.4463, 0.5458, 0.1428], ["O", 0.3932, 0.6834, 0.1381], ["O", 0.879, 0.7768, 0.7751], ["Al", 0.4494, 0.8468, 0.6185], ["Al", 0.6935, 0.9473, 0.4988], ["O", 0.9388, 0.6215, 0.988], ["Al", 0.7741, 0.1304, 0.6429], ["Al", 0.2091, 0.1693, 0.5274], ["O", 0.6973, 0.6513, 0.6617], ["O", 0.2819, 0.0768, 0.4177], ["O", 0.4304, 0.9491, 0.3126], ["Al", 0.4562, 0.2006, 0.9679], ["O", 0.024, 0.7583, 0.4217], ["O", 0.6906, 0.3137, 0.3224], ["O", 0.1684, 0.086, 0.652], ["O", 0.2959, 0.2894, 0.5617], ["O", 0.5817, 0.0995, 0.9312], ["O", 0.1655, 0.3599, 0.2233], ["O", 0.8915, 0.2445, 0.6829], ["O", 0.8731, 0.2901, 0.9137], ["Al", 0.5605, 0.3492, 0.75], ["Al", 0.6281, 0.2112, 0.4236], ["Al", 0.9039, 0.8508, 0.0816], ["O", 0.083, 0.2161, 0.04], ["Al", 0.3325, 0.3068, 0.1839], ["O", 0.6817, 0.2524, 0.7093], ["O", 0.3943, 0.7509, 0.3974], ["O", 0.6174, 0.7213, 0.2746], ["O", 0.2239, 0.9078, 0.8158], ["O", 0.731, 0.2136, 0.0924], ["O", 0.955, 0.0045, 0.4026], ["O", 0.0765, 0.1278, 0.2489], ["Al", 0.1249, 0.9047, 0.942], ["Al", 0.6137, 0.2447, 0.2002], ["O", 0.6733, 0.9212, 0.3402], ["O", 0.3733, 0.2872, 0.3398], ["Al", 0.9076, 0.9526, 0.8079], ["Al", 0.8194, 0.3925, 0.3583], ["Al", 0.8181, 0.3379, 0.052], ["Al", 0.6999, 0.8518, 0.1977], ["Si", 0.1365, 0.4516, 0.7588], ["Al", 0.5319, 0.8367, 0.3599], ["O", 0.6068, 0.5634, 0.4461], ["O", 0.3488, 0.0855, 0.9399]]}, "run_times": ["r²SCAN and HSE06 on the channel's crystal in our DFT code (4 atoms): 11 s on 16 vCPUs (Intel Xeon).", "melt and quench of the insulator on the channel with PET-MAD, 10 runs (307 atoms): 721 to 2,432 s each on 16 vCPUs (AMD EPYC, Intel Xeon).", "r²SCAN relaxation of the stack in our DFT code, 10 runs (397 atoms): 259 to 775 s each on 16 vCPUs (AMD EPYC, Intel Xeon).", "melt, quench and vibrations of the glass with PET-MAD, on its energy's gradient, 6 runs (125 atoms): 4,463 to 4,611 s each on 4 vCPUs (AMD EPYC).", "r²SCAN relaxation of the glass in our DFT code, 6 runs (125 atoms): 143 to 1,448 s each on 16 vCPUs (AMD EPYC, Intel Xeon).", "levels of the glass in our DFT code, once with HSE06 and twice with dielectric-dependent PBE0, 6 runs (125 atoms): 157 to 767 s each on 16 vCPUs (AMD EPYC, Intel Xeon)."]}